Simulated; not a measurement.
{"formula": "NaTaF6", "space_group": "Fm-3m", "property": "orbital make-up of the electronic states", "method": {"name": "r²SCAN, with Löwdin's projections of the states", "program": "our DFT code", "known_error": "In our tests on 61 crystals, our DFT code and VASP agreed within 0.05 eV on a centre and 1 point on a share nine times in ten, but another choice of orbitals often changes a share by 10 to 60% of itself, and typically moves a centre by 0.1 eV, or by 0.3 for an early metal's d and 0.7 for a metal's p."}, "notes": ["Our DFT code projects the states on free atoms' orbitals, made orthogonal by Löwdin's method, and our own script averages over energy, so counts and shares are approximate.", "A shell's centre is the mean energy of the middle 80% of its filled states, over all its element's atoms, and its marks are the means around their 10% and 90% points. Its count includes its share of the bonds, so a formally empty shell has one too.", "What a shell has below the lowest energy that is counted, as in the 2s bands of N, O and F, is left out, so its count can be short.", "Energies are from the valence-band top, and states are counted down to −12 eV. A shell may have gaps between its marks, so its centre is a mean and needn't be a level. Weight in a distant band can pull a mark far out, and the centre too.", "The shares of the highest filled and the lowest empty state are means over any states that are degenerate with them. Those within 0.3 eV can differ, since a flatter band nearby can outweigh that state.", "The rest of the states lies in shells that aren't named, such as most elements' outer s, or in no orbital, as between the atoms. Most metals' empty p shells aren't projected on, so their neighbours' counts and shares take in part of that weight.", "These states are calculated without spin–orbit coupling, which would split Ta 5d.", "The remaining notes are on the crystal's structure and ground state.", "The gap of a halide in r²SCAN is typically 25 to 35% too narrow, by our tests.", "With spin–orbit coupling a gap in r²SCAN is usually too narrow, so it needn't be nearer the real one than the gap without."], "values": {"filled_shells": {"Ta 5d": {"electrons_per_atom": 2.0, "centre_eV": -2.61, "lower_mark_eV": -3.4, "upper_mark_eV": -2.2}, "F 2p": {"electrons_per_atom": 5.5, "centre_eV": -1.19, "lower_mark_eV": -3.0, "upper_mark_eV": -0.2}}, "shares_within_0.3_eV_of_the_valence_band_top_percent": {"F 2p": 100}, "shares_within_0.3_eV_of_the_conduction_band_bottom_percent": {"Ta 5d": 72, "F 2p": 22, "the rest": 6}, "shares_of_the_highest_filled_state_percent": {"F 2p": 100}, "shares_of_the_lowest_empty_state_percent": {"Ta 5d": 71, "F 2p": 22, "the rest": 7}}, "structure": {"cell": {"a": 8.352}, "sites": [["Na", "4a", 0, 0, 0], ["Ta", "4b", 0.5, 0.5, 0.5], ["F", "24e", 0.2719, 0, 0]], "relaxed_in": "r²SCAN", "starting_structure": "a calculated one, made by putting other elements into a structure from the Materials Project or the Crystallography Open Database and relaxing it with the learned potential PET-OMat"}, "ground_state": {"method": "r²SCAN", "program": "our DFT code", "energy_above_hull_meV_per_atom": 0, "magnetic_order": "none"}, "run_times": {"this_property": ["Our DFT code, r²SCAN single point with density of states (8 atoms, 5×5×5 k-mesh, 12×12×12 k-mesh for the density of states): 14 s on 4 vCPUs (Intel Xeon)."]}}